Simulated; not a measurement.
{"material": "amorphous Si₅₀B₂₁La₁₇Sr₁₂ oxide", "nominal_atomic_percent": {"B": 7.81, "La": 6.32, "O": 62.83, "Si": 18.59, "Sr": 4.46}, "how_its_cells_were_made": "The learned potential PET-MAD-S 1.6 cooled 6 melts of about 100 atoms (starting temperature 3700 to 4400 K) at 100 to 120 K/ps, with its pressure corrected to DFT's, to 45% of their starting temperature, and then to 300 K in a few ps. VASP, in r²SCAN+rVV10 without spin, then relaxed each glass's atoms and volume at 0 K. Springs kept the hot anions from pairing. So fast a quench leaves more disorder than a real glass has, and the composition may really crystallise or unmix.", "caution": "Some of these results are doubtful; see the notes after them.", "cell": "Number 1 of 6. One cell's values scatter about the glass's.", "atoms_in_the_cell": {"B": 8, "La": 6, "O": 64, "Si": 19, "Sr": 5}, "structure": {"method": "A learned potential's quench, last relaxed in r²SCAN+rVV10 by our DFT code.", "cubic_cell_side_angstrom": 11.261, "positions_angstrom": {"B": [[3.83, 5.34, 11.04], [1.13, 3.46, 10.84], [6.15, 5.3, 2.44], [9.98, 6.79, 7.76], [6.35, 9.78, 0.23], [5.17, 7.07, 7.58], [8.21, 6.04, 4.56], [7.53, 2.05, 6.75]], "La": [[6.92, 8.93, 3.3], [5.8, 4.76, 5.67], [9.67, 10.56, 6.51], [1.97, 10.42, 7.39], [0.51, 6.15, 0.61], [1.95, 5.86, 8.26]], "O": [[0.63, 3.88, 9.76], [4.09, 3.13, 5.7], [7.03, 0.96, 3.22], [6.7, 10.79, 1.1], [10.62, 1.46, 11.21], [4.72, 6.41, 11.03], [10.84, 5.77, 7.88], [4.93, 8.18, 6.78], [9.29, 9.1, 10.24], [9.35, 6.27, 3.79], [1.64, 7.91, 7.13], [4.39, 5.97, 7.45], [6.73, 9.66, 10.23], [10.73, 3.17, 5.39], [11.15, 10.01, 8.58], [5.65, 8.78, 0.87], [8.39, 7.38, 1.65], [2.61, 9.89, 2.76], [8.11, 10.02, 7.98], [0.43, 0.93, 6.63], [8.86, 6.94, 8.52], [2.61, 5.52, 10.56], [8.25, 1.73, 1.0], [3.47, 7.72, 1.7], [1.52, 3.26, 0.75], [9.67, 5.3, 0.61], [7.29, 4.94, 1.75], [7.47, 6.28, 10.68], [1.86, 3.79, 7.18], [6.96, 2.24, 8.04], [6.26, 7.09, 8.42], [5.74, 6.64, 2.21], [0.4, 7.77, 10.12], [3.75, 10.4, 5.86], [1.32, 0.51, 1.57], [1.7, 0.87, 10.23], [4.25, 4.15, 0.41], [3.55, 10.99, 0.47], [4.11, 1.87, 10.28], [7.53, 4.74, 8.46], [0.16, 10.17, 11.23], [1.82, 2.34, 4.83], [8.75, 1.5, 6.62], [5.46, 4.53, 3.28], [0.37, 9.37, 5.41], [4.56, 8.62, 4.08], [9.19, 8.96, 3.55], [2.29, 7.51, 4.0], [10.74, 0.83, 4.19], [6.29, 10.0, 5.25], [8.09, 4.84, 5.19], [0.41, 6.53, 5.18], [10.2, 7.83, 6.86], [6.81, 2.52, 5.71], [3.63, 1.08, 2.82], [11.03, 7.72, 2.19], [8.81, 2.87, 9.86], [2.55, 4.97, 4.92], [6.26, 3.4, 10.28], [8.5, 0.32, 10.07], [1.34, 5.38, 2.72], [7.16, 6.93, 4.58], [5.65, 2.01, 1.15], [3.57, 10.79, 9.02]], "Si": [[9.58, 7.55, 2.82], [8.24, 5.94, 0.82], [1.56, 6.05, 4.15], [0.28, 1.79, 5.23], [2.88, 0.04, 1.92], [7.38, 3.29, 9.16], [9.05, 1.58, 10.86], [0.4, 7.89, 6.09], [4.89, 9.31, 5.64], [0.61, 0.44, 0.08], [6.89, 1.08, 1.65], [2.54, 3.52, 5.77], [4.91, 7.36, 1.03], [3.24, 8.44, 3.15], [5.06, 2.82, 11.15], [8.17, 10.06, 9.55], [10.91, 9.18, 9.96], [3.31, 0.45, 10.26], [7.51, 6.29, 9.06]], "Sr": [[3.03, 3.48, 2.68], [10.6, 3.31, 7.73], [0.07, 10.08, 3.07], [5.09, 1.04, 4.82], [8.77, 2.72, 4.1]]}}, "density": {"method": "The volume that VASP's r²SCAN+rVV10 gave after the learned potential's quench.", "known_error": "It was 4% from the measured density (root mean square) in 45 oxide glasses and dense films.", "g_per_cm3": 3.39}, "thermal_conductivity": {"method": "Calculated by the harmonic theory of Allen and Feldman, in r²SCAN+rVV10 without spin, by our plane-wave PAW DFT code. That relaxed the cell's atoms again at its volume, to 0.003 eV/Å, and found its force constants by perturbation theory, at 500 eV and Γ. They were interpolated to 4×4×4 wavevectors, with the long-ranged forces of the Born charges. A mode's diffusivity sums its couplings to the others by the heat flux, and we gave that sum's delta function a Gaussian's standard deviation of 1.3 meV, which is four spacings of the lower half of the modes. The modes have Bose–Einstein statistics, and the structure is frozen at every temperature. Anharmonicity, the long free paths of sound waves, any electrons' heat and a film's interfaces are left out.", "known_error": "It usually reads low, and it failed its check on films. For about 55 bulk oxide glasses at room temperature, it gave a median 0.8 of the measured value, and 0.65 to 1.1 for eight in ten. About a quarter of those were measured as diffusivities, which we multiplied by our own heat capacities. For 19 oxide and nitride films the median was 0.8 too, but that range was 0.5 to 1.6, and it predicted the changes between one laboratory's films no better than assuming none. In–Zn and In–Ga–Zn oxides read 0.45 to 0.75, and no oxide of Hf or Zr could be checked. Other temperatures are nearly unchecked, and the cold values can be much lower still, as Si₃N₄'s was at 100 K.", "at_300_k_w_per_m_k": 0.601, "along_x_y_and_z_at_300_k_w_per_m_k": [0.663, 0.614, 0.526], "by_temperature_w_per_m_k": {"100 K": 0.352, "150 K": 0.451, "200 K": 0.518, "250 K": 0.566, "300 K": 0.601, "400 K": 0.65, "500 K": 0.682, "600 K": 0.703}}, "dielectric_response": {"method": "Perturbation theory in r²SCAN+rVV10 by our DFT code, on a shifted 2×2×2 mesh, with the ions' part from the harmonic modes at Γ. One soft mode can dominate that part in a cell.", "known_error": "These weren't themselves checked against measurements. In 356 oxide cells both constants were a median 2% above those of a method in VASP, whose static constant erred by about 25% against measured oxides. That one was 1.6 to 1.8 times too high for five of nine films with much La or Zr, and only 0.4 to 0.6 of the four highest measured constants, those of Nb₂O₅, SrTa₂O₆, LaLuO₃ and a bismuth borate.", "electronic_dielectric_constant": 2.67, "static_dielectric_constant": 7.83, "mean_born_charges_e": {"B": 2.17, "La": 3.84, "O": -1.78, "Si": 3.21, "Sr": 2.48}}, "notes_on_the_results": {"caution": ["In this cell, as last relaxed in r²SCAN+rVV10 by our DFT code, boron has only two neighbours within 2 Å at 1 of 8 sites. The learned potential's fast quench often leaves such atoms, which a real glass needn't have. In r²SCAN+rVV10, cells with them typically have a harmonic mode at 1,800 to 2,100 cm⁻¹, which cells without them lack."]}, "run_times": ["r²SCAN+rVV10 relaxation, perturbation theory with a field and Allen–Feldman sums in our DFT code (102 atoms): 501 s on 16 vCPUs (AMD EPYC)."]}